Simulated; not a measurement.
{"formula": "TaRh2Te6", "space_group": "C2/m", "property": "relaxed structure and formation energy", "method": {"name": "r²SCAN+rVV10", "program": "dft"}, "notes": ["A learned potential took the relaxation's first steps, and DFT finished it. No distortion of lower symmetry was looked for, except any that an order of spins or orbitals brings, so the crystal may be unstable against one.", "The values with spin–orbit coupling rest on a further run, with no atom moved. All the others leave it out.", "The hull is built from a list of measured and predicted phases of these elements, in the same method. Most of those were relaxed by a learned potential and then loosely by DFT, which in a few left the potential's cell as it was.", "In our tests the cohesive energies of 22 transition metals missed by 0.4 eV per atom on average, and a compound carries its elements' errors in proportion.", "The states at the Fermi level are averaged over about 0.1 eV.", "A label such as Te1 counts that element's sites, in the structure's order.", "The formation energy is relative to fcc Rh, bcc Ta and trigonal Te.", "Our list of phases has no other structure of this formula, so none was compared."], "structure": {"cell": {"a": 20.283, "b": 3.89, "c": 5.744, "beta": 90.89}, "sites": [["Rh", "4i", 0.3368, 0, 0.4777], ["Ta", "2a", 0, 0, 0], ["Te", "4i", 0.1202, 0, 0.7953], ["Te", "4i", 0.217, 0, 0.2748], ["Te", "4i", 0.4515, 0, 0.7002]], "relaxed_in": "r²SCAN+rVV10", "before_relaxation": {"source": "a calculated one from the Open Quantum Materials Database", "space_group": "C2/m", "cell": {"a": 20.434, "b": 3.946, "c": 5.694, "beta": 90.68}, "sites": [["Rh", "4i", 0.3368, 0, 0.4783], ["Ta", "2a", 0, 0, 0], ["Te", "4i", 0.1208, 0, 0.7966], ["Te", "4i", 0.2171, 0, 0.272], ["Te", "4i", 0.4514, 0, 0.7001]]}}, "values": {"formation_energy_eV_per_atom": -0.396, "energy_above_hull_meV_per_atom": 79, "cohesive_energy_eV_per_atom": 4.29, "band_gap_eV": 0.0, "states_at_fermi_level_per_eV_per_atom": 0.41, "unenhanced_sommerfeld_coefficient_mJ_per_K2_per_mol_of_atoms": 0.97, "density_g_per_cm3": 8.45, "volume_Å3_per_atom": 25.18, "magnetic_order": "none", "formation_energy_with_spin_orbit_eV_per_atom": -0.391, "band_gap_with_spin_orbit_eV": 0.0, "states_at_fermi_level_with_spin_orbit_per_eV_per_atom": 0.41, "dimensions_of_bonding": 3, "is_polar": false, "nearest_neighbours_Å": {"Rh–Te": 2.64, "Ta–Te": 2.72}, "neighbours": {"Rh": "6 Te (1 at 2.64, 4 at 2.65 and 1 at 2.68 Å) [RhTe₆ octahedron, angles 82 to 96°]", "Ta": "6 Te (2 at 2.72 and 4 at 2.77 Å) [TaTe₆ octahedron]", "Te1": "2 Rh at 2.65 Å and 1 Ta at 2.72 Å", "Te2": "3 Rh (2 at 2.65 and 1 at 2.68 Å)", "Te3": "1 Rh at 2.64 Å, 2 Ta at 2.77 Å and 1 Te at 3.05 Å"}, "shortest_distances_of_other_pairs_Å": {"Rh–Rh": 3.89, "Ta–Ta": 3.89}, "lowest_mixture_of_other_formulas": [{"formula": "TaRhTe4", "space_group": "Pmn2_1", "share_of_atoms": 0.667, "formation_energy_eV_per_atom": -0.473, "structure_is_from": "the Materials Project"}, {"formula": "RhTe2", "space_group": "C2/m", "share_of_atoms": 0.333, "formation_energy_eV_per_atom": -0.479, "structure_is_by_analogy": true}], "energy_above_that_mixture_meV_per_atom": 79}, "notes_on_the_results": {"notes": ["Through its 6 Te, Rh shares edges with 4 Rh, and corners with 4 Ta. Through its 6 Te, Ta shares edges with 2 Ta, and corners with 8 Rh.", "The RhTe₂ in the mixture lies 24 meV per atom below a measured form, which is in space group Pa-3 (COD 4124648).", "No lower state came from starting with parallel or opposed spins."], "on_the_method": {"known_error": "On compounds with a large volume per atom in our tests, it missed measured formation enthalpies by 0.06 eV per atom and volumes by 1.7% on average. Its competing phases and elements may have used any of our builds. Put on one zero, their energies agreed within 0.13 meV per atom in nine of ten, but about one magnetic run in fifty ended in another state."}}, "run_times": {"relaxation_and_ground_state": ["The learned potential PET-MAD, first guess at the structure, which DFT may not use (9 atoms): 10 s on 4 vCPUs (Intel Xeon).", "r²SCAN+rVV10 single point, 4 runs (9 atoms): from 8 s (162 k-points, light settings) to 17 s (144 k-points, light settings) on 4 vCPUs, summing to 44 s.", "r²SCAN+rVV10 single point, 9 runs: from 6 s (9 atoms, 144 k-points, spin-polarised, light settings) to 24 s (18 atoms, 100 k-points, spin-polarised, light settings) on 16 vCPUs, summing to 1.9 min.", "r²SCAN+rVV10 relaxation (9 atoms, 160 k-points, 8 steps): 14 s on 16 vCPUs (AMD EPYC).", "r²SCAN+rVV10 single point with band energies (9 atoms, 200 k-points, bands at 264 k-points): 12 s on 16 vCPUs (AMD EPYC).", "r²SCAN+rVV10 single point with density of states (9 atoms, 100 k-points, 800-point k-mesh for the density of states): 12 s on 16 vCPUs (Intel Xeon).", "r²SCAN+rVV10+SOC single point with density of states (9 atoms, 100 k-points, 800-point k-mesh for the density of states): 44 s on 16 vCPUs (Intel Xeon).", "Together these used 56 vCPU-minutes."]}}